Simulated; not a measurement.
{"property": "core-level binding energies and their shifts (XPS)", "surface": "bare bixbyite In₂O₃(111)", "species": "iPrOH (isopropanol), adsorbed whole. Its O is bonded to 1 In of the surface. It donates 1 hydrogen bond.", "structure_from": "r²SCAN+rVV10 in our DFT code relaxed it, after a search with a learned potential. It's the lowest structure found in which the adsorbate stays whole, and its reactions, which may lead lower, weren't searched for. In that functional it lies at -1.33 eV from the clean slab and the free adsorbate.", "series": ["Core levels after adsorption of water and the alcohols, ROH, on bare bixbyite In₂O₃(111), changing the group R", "Core levels after adsorption of iPrOH on bare oxides, changing the oxide", "Core levels after adsorption of iPrOH on bixbyite In₂O₃(111), changing how the surface is ended"], "slab": "The slab was cut from the bulk crystal, with 3 trilayers, of which the lowest is held. Its back is bare and relaxed. Here its cell has 73 O, 48 In, 3 C and 8 H in all, on 1.78 nm², which makes 0.56 of the added species per nm².", "definition": "A binding energy is the energy that takes one electron out of that atom's core shell, with the other electrons relaxed and the nuclei held, as in the main line of an X-ray photoelectron spectrum (XPS). It counts from the clean face's vacuum level, with the substrate's own lines held where they are on the clean face, as spectra are aligned in practice. A measured spectrum counts from the sample's Fermi level, and so lies several eV lower, so it's the distances between the lines here, the substrate's included, that compare with one. A shift is this line less the other, so that a positive one is a higher binding energy. Its initial-state part is the change in the depth of the shell's Kohn–Sham level without a hole, and its final-state part is the rest, which is negative where the hole is better screened. Satellites, multiplets and vibrations are left out.", "method": "Plane-wave PAW DFT in VASP 6.6.1, in r²SCAN, HSE06 and PBEsol, all on that one structure, with a cutoff of 450 eV, real-space projectors, Gaussian smearing of 0.05 eV, the Γ point, and the Coulomb kernel cut off across the vacuum. The PAW files are O, In_d, C and H. Each energy is the difference of two self-consistent total energies, with and without the hole (ΔSCF). The hole is spherical and has no spin, and the rest of the core is frozen. The runs have no spin. The electron leaves the slab. Our own classical correction turns the thin slab, with a hole in every cell, into a thick solid with one hole. It treats the hole as a charge in a layered dielectric (after Komsa and Pasquarello, Phys. Rev. Lett. 110, 095505, 2013), whose permittivity is the slab's own answer to a field in r²SCAN. With a hole the bands' fillings are held, with few or no empty bands, so VASP's warnings of too few bands and of their order are expected. The energy is minimised until a step gains under 3 meV, or for at most 16 steps (twice, if those still gain over 30), in PBEsol from the ground state's orbitals, and then in each other functional from the last one's. That aims at the state which grows out of the ground state, though where the hole pulls an empty level down, electrons can drift into it. Charges are Bader's, from critic2, and count the hole's own. They're only a rough guide to a shift, since a hole makes its atom's basin swell, and the border between two atoms of one element moves easily. So a species' gain of Bader electrons overstates what the hole draws from the slab, most of all where its atom is bonded to the surface. A bond here is a distance within about 0.4 Å of the sum of two covalent radii.", "scale": "The calculation gives only differences, so each functional is made to match one measured line of each element, which no shift depends on: O 1s at 539.9 eV in H2O gas (as given by Ozaki et al., 2016); C 1s at 290.84 eV in CH4 gas (as given by Wang and Chong, 2025); In 3d5/2 at 443.9 eV from the Fermi level in indium (as given by the X-Ray Data Booklet), with HSE06 made to match r²SCAN on InMe3 gas instead. ", "known_errors": "Our lab check was on OH, water and small molecules on oxides, half of them on TiO₂. r²SCAN missed 14 measured shifts between two lines of one element in one sample by 0.30 eV on average, or 11% of their mean size (HSE06 by 0.31 eV and PBEsol by 0.29 eV), and by 1.1 at most, and had the right sign in 14 of the 14 of 0.2 eV or more. It missed 4 distances between lines of unlike elements by 0.34 eV on average, or 0.16% (HSE06 by 0.26 eV and PBEsol by 0.53 eV), and by 0.5 at most. That met our own marks. The scale of In is set in a metallic crystal, and carries over to other materials less well. On such scales r²SCAN's binding energies of gases were off from measurements by -0.1 to +0.1 eV for Sn, -1.2 to -0.3 eV for Ti, -1.1 to -0.3 eV for Cr, +0.3 to +0.4 eV for Fe and +0.2 to +0.9 eV for Co (at most 0.3%), and no other element was tested. A distance between such a line and another element's has that error too, and shifts between like compounds should be surer. On the molecules by which we chose the PAW files, r²SCAN's shifts differed on average from those of all-electron PySCF, whose whole core relaxes, by 0.03 eV for O (2%; 8 molecules; 0.05 eV in the final-state part alone), 0.05 eV for C (1%; 10 molecules; 0.03 eV in the final-state part alone) and 0.04 eV for In (2%; 3 molecules; 0.08 eV in the final-state part alone). In tests on a few insulators and semiconductors, a line moved by 0.03 eV on average and 0.16 at most with the holes twice as far apart, at the same coverage (21 holes, in PBEsol); by 0.03 eV on average and 0.10 at most with a thicker slab (9 holes, in PBEsol); by 0.01 eV on average and 0.08 at most with a finer k-mesh (15 holes, in PBEsol); by 0.03 eV on average and 0.13 at most with a cutoff of 600 eV and exact projectors (9 holes, in r²SCAN). Between our thin slabs of one compound, the distance of the substrate's own lines from each other varies by up to about 0.4 eV (0.7 in SrTiO₃). No shift of a surface species from a free molecule was checked against measurements, and such a one also has the error of the face's vacuum level. The lines are for this coverage, and include the field of the species in the other cells. In three PBEsol tests outside metals, a quarter of the coverage moved a line by 0.14 to 0.37 eV, or 14 to 27% of the species' change to the vacuum level. A line also depends on its structure: bonds 0.02 Å shorter moved one molecule's Hf 4f by 0.22 eV.", "substrate": {"about": "Its own lines are of a hole on one atom near the clean slab's middle, which is only 4 Å under its outermost atoms, moved by their initial-state shifts to the mean of that element's atoms there.", "binding_energy_eV": {"In 3d5/2": {"r²SCAN": 449.37, "HSE06": 449.38, "PBEsol": 449.3}, "O 1s": {"r²SCAN": 534.94, "HSE06": 534.9, "PBEsol": 535.11}}, "standard_deviation_of_those_atoms'_levels_in_r²SCAN_eV": {"In": 0.1, "O": 0.14}, "electronic_permittivity_in_the_slab's_middle_in_r²SCAN": 4.5, "change_of_the_vacuum_level_from_the_clean_face's_in_r²SCAN_eV": -0.46}, "lines": [{"line": "O 1s", "atom": "O1", "which_is": "O in iPrOH, bonded to H and C, and to In of the surface", "atoms_like_it_with_itself": 1, "bond_lengths_ang": {"H": [1.0], "C": [1.45], "surface In": [2.39]}, "hydrogen_bonds": ["donated to O, 1.77 Å from the H"], "height_over_the_clean_face's_outermost_heavy_atom_ang": 0.9, "binding_energy_eV": {"r²SCAN": 537.91, "HSE06": 537.9, "PBEsol": 537.91}, "shifts": [{"from": "the substrate's own line", "eV": {"r²SCAN": 2.97, "HSE06": 3.0, "PBEsol": 2.8}, "initial-state_part_in_r²SCAN_eV": 1.41, "final-state_part_in_r²SCAN_eV": 1.56}, {"from": "free iPrOH's O bonded to H and C", "eV": {"r²SCAN": -0.58, "HSE06": -0.6, "PBEsol": -0.65}, "initial-state_part_in_r²SCAN_eV": 1.47, "final-state_part_in_r²SCAN_eV": -2.05}], "in_r²SCAN": {"bader_charge_without_and_with_the_hole_e": [-1.24, -0.78], "species'_gain_of_bader_electrons_with_the_hole": 0.2, "correction_for_the_hole's_images_already_included_eV": 1.93}}, {"line": "C 1s", "atom": "C2", "which_is": "C in iPrOH, bonded to H, O and 2 C", "atoms_like_it_with_itself": 1, "bond_lengths_ang": {"H": [1.1], "O": [1.45], "C": [1.51, 1.52]}, "height_over_the_clean_face's_outermost_heavy_atom_ang": 2.2, "binding_energy_eV": {"r²SCAN": 292.08, "HSE06": 292.14, "PBEsol": 292.06}, "shifts": [{"from": "free iPrOH's C bonded to H, O and 2 C", "eV": {"r²SCAN": -0.17, "HSE06": -0.16, "PBEsol": -0.25}, "initial-state_part_in_r²SCAN_eV": 1.07, "final-state_part_in_r²SCAN_eV": -1.24}], "in_r²SCAN": {"bader_charge_without_and_with_the_hole_e": [0.54, -0.58], "species'_gain_of_bader_electrons_with_the_hole": 0.14, "correction_for_the_hole's_images_already_included_eV": 2.07}}, {"line": "C 1s", "atom": "C3", "which_is": "C in iPrOH, bonded to 3 H and C", "atoms_like_it_with_itself": 1, "bond_lengths_ang": {"H": [1.09, 1.09, 1.09], "C": [1.52]}, "height_over_the_clean_face's_outermost_heavy_atom_ang": 2.7, "binding_energy_eV": {"r²SCAN": 290.17, "HSE06": 290.18, "PBEsol": 290.14}, "shifts": [{"from": "free iPrOH's C bonded to 3 H and C (the one at 290.73 eV in r²SCAN, 1.52 Å from its heavy neighbour)", "eV": {"r²SCAN": -0.56, "HSE06": -0.56, "PBEsol": -0.63}, "initial-state_part_in_r²SCAN_eV": 0.57, "final-state_part_in_r²SCAN_eV": -1.13}], "in_r²SCAN": {"bader_charge_without_and_with_the_hole_e": [0.02, -1.12], "species'_gain_of_bader_electrons_with_the_hole": 0.11, "correction_for_the_hole's_images_already_included_eV": 2.13}}, {"line": "C 1s", "atom": "C4", "which_is": "C in iPrOH, bonded to 3 H and C", "atoms_like_it_with_itself": 1, "bond_lengths_ang": {"H": [1.09, 1.09, 1.1], "C": [1.51]}, "height_over_the_clean_face's_outermost_heavy_atom_ang": 2.0, "binding_energy_eV": {"r²SCAN": 290.43, "HSE06": 290.46, "PBEsol": 290.35}, "shifts": [{"from": "free iPrOH's C bonded to 3 H and C", "eV": {"r²SCAN": -0.13, "HSE06": -0.11, "PBEsol": -0.24}, "initial-state_part_in_r²SCAN_eV": 1.19, "final-state_part_in_r²SCAN_eV": -1.32}], "in_r²SCAN": {"bader_charge_without_and_with_the_hole_e": [-0.02, -1.11], "species'_gain_of_bader_electrons_with_the_hole": 0.12, "correction_for_the_hole's_images_already_included_eV": 2.04}}, {"line": "In 3d5/2", "atom": "In5", "which_is": "surface In bonded to 5 O, and to O of the species", "atoms_like_it_with_itself": 1, "bond_lengths_ang": {"O": [2.15, 2.16, 2.16, 2.17, 2.18], "species O": [2.39]}, "height_over_the_clean_face's_outermost_heavy_atom_ang": -0.9, "binding_energy_eV": {"r²SCAN": 449.31, "HSE06": 449.32, "PBEsol": 449.25}, "shifts": [{"from": "the substrate's own line", "eV": {"r²SCAN": -0.06, "HSE06": -0.07, "PBEsol": -0.04}, "initial-state_part_in_r²SCAN_eV": -0.18, "final-state_part_in_r²SCAN_eV": 0.12}], "in_r²SCAN": {"bader_charge_without_and_with_the_hole_e": [1.92, 2.35], "correction_for_the_hole's_images_already_included_eV": 1.7}}], "agreement_of_the_functionals": {"shifts_whose_sign_they_agree_on": 5, "shifts_whose_sign_they_disagree_on": 0, "other_shifts_within_0.1_eV_of_zero_in_one_or_more": 1, "their_mean_span": "0.10 eV, or 13% of the shifts' mean size"}, "clean_face's_top_atoms'_binding_energies_in_r²SCAN_eV": ["O bonded to 3 In, 0.0 Å deep: 534.11", "In bonded to 6 O, 0.8 Å deep: 448.85", "In bonded to 6 O, 1.1 Å deep: 449.18", "In bonded to 5 O, 0.9 Å deep: 449.55", "O bonded to 4 In, 1.8 Å deep: 534.76", "O bonded to 3 In, 0.4 Å deep: 534.51", "O bonded to 3 In, 0.5 Å deep: 534.94"], "structure": {"about": "In Å, with z along the outward normal. The atoms with lines are numbered, and the rest of the species and the slab's nearest atoms follow.", "cell_ang": [[14.324, 0.0, 0.0], [-7.162, 12.405, 0.0], [0.0, 0.0, 22.0]], "atoms": ["O1 0.00 0.00 0.00", "C2 -0.49 0.49 1.27", "C3 0.41 1.60 1.79", "C4 -1.92 0.94 1.05", "In5 0.84 1.24 -1.86", "H -1.95 1.83 0.41", "H -2.51 0.13 0.60", "H -2.39 1.21 1.99", "H -0.48 -0.36 1.97", "H 1.43 1.24 1.91", "H 0.42 2.44 1.08", "H 0.05 1.96 2.75", "H 0.98 -0.19 0.07", "O 2.42 0.07 -0.91", "O 0.53 -0.65 -2.82", "O 2.53 2.00 -2.97", "O -1.13 1.78 -2.58", "O 0.73 3.32 -1.28", "O -3.19 3.22 -1.41", "In -3.10 1.15 -2.04", "In 2.38 -1.75 -2.08", "O -4.87 0.25 -1.44", "O -2.63 -1.07 -2.31", "In -1.20 3.95 -1.82", "In -0.89 -2.20 -2.24", "O 0.83 -3.09 -1.45", "In 2.63 4.02 -2.02", "In 4.16 1.06 -1.73"]}, "run_times": ["the ground state of a slab in VASP, in PBEsol and then r²SCAN and then HSE06, with its answer to a field (132 atoms): 3,398 s on 16 vCPUs (Intel Xeon).", "a core hole of a slab in VASP, in PBEsol and then r²SCAN and then HSE06, 5 runs (132 atoms): 1,778 to 2,887 s each on 16 vCPUs (AMD EPYC, Intel Xeon)."]}